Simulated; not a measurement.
{"formula": "CaRh2Ga3", "space_group": "Cmcm", "property": "relaxed structure and formation energy", "method": {"name": "r²SCAN", "program": "dft", "known_error": "On alloys and other crystals with few anions or none in our tests, it missed measured formation enthalpies by 0.05 eV per atom and volumes by 1.5% on average. Its competing phases and elements may have used any of our builds. Put on one zero, their energies agreed within 0.13 meV per atom in nine of ten, but about one magnetic run in fifty ended in another state."}, "notes": ["A learned potential took the relaxation's first steps, and DFT finished it. No distortion of lower symmetry was looked for, except any that an order of spins or orbitals brings, so the crystal may be unstable against one.", "The hull is built from a list of measured and predicted phases of these elements, in the same method. Most of those were relaxed by a learned potential and then loosely by DFT, which in a few left the potential's cell as it was.", "In our tests the cohesive energies of 22 transition metals missed by 0.4 eV per atom on average, and a compound carries its elements' errors in proportion.", "The states at the Fermi level are averaged over about 0.1 eV.", "A label such as Ga1 counts that element's sites, in the structure's order.", "The formation energy is relative to fcc Ca, fcc Rh and α-Ga."], "structure": {"cell": {"a": 9.726, "b": 7.792, "c": 5.639}, "sites": [["Ca", "4c", 0, 0.1528, 0.25], ["Rh", "8e", 0.2904, 0, 0], ["Ga", "4c", 0, 0.5431, 0.25], ["Ga", "8g", 0.1825, 0.78, 0.25]], "relaxed_in": "r²SCAN", "before_relaxation": {"source": "a calculated one from the Open Quantum Materials Database", "space_group": "Cmcm", "cell": {"a": 9.667, "b": 7.919, "c": 5.696}, "sites": [["Ca", "4c", 0, 0.147, 0.25], ["Rh", "8e", 0.2863, 0, 0], ["Ga", "4c", 0, 0.5315, 0.25], ["Ga", "8g", 0.1784, 0.7786, 0.25]]}}, "values": {"formation_energy_eV_per_atom": -0.729, "energy_above_hull_meV_per_atom": 0, "cohesive_energy_eV_per_atom": 4.31, "band_gap_eV": 0.0, "states_at_fermi_level_per_eV_per_atom": 0.42, "unenhanced_sommerfeld_coefficient_mJ_per_K2_per_mol_of_atoms": 0.99, "density_g_per_cm3": 7.07, "volume_Å3_per_atom": 17.81, "magnetic_order": "none", "dimensions_of_bonding": 3, "is_polar": false, "nearest_neighbours_Å": {"Rh–Ga": 2.45, "Ca–Ga": 3.04}, "neighbours": {"Ca": "11 Ga at 3.04 to 3.68 Å, 8 Rh (4 at 3.37 and 4 at 3.67 Å) and 2 Ca at 3.69 Å", "Rh": "6 Ga (2 at 2.45, 2 at 2.50 and 2 at 2.61 Å), 2 Rh at 2.82 Å and 2 Ca at 3.37 Å", "Ga1": "4 Rh at 2.50 Å, 4 Ga (2 at 2.56 and 2 at 2.90 Å) and 1 Ca at 3.04 Å", "Ga2": "4 Rh (2 at 2.45 and 2 at 2.61 Å), 1 Ga at 2.56 Å and 4 Ca (1 at 3.24, 2 at 3.37 and 1 at 3.40 Å) [2 more Ga at 3.14 Å]"}, "lowest_mixture_of_other_formulas": [{"formula": "CaRh2Ga2", "space_group": "I4/mmm", "share_of_atoms": 0.556, "formation_energy_eV_per_atom": -0.777, "structure_is_from": "OQMD"}, {"formula": "Ca2Rh3Ga9", "space_group": "C2/c", "share_of_atoms": 0.389, "formation_energy_eV_per_atom": -0.653, "structure_is_from": "Alexandria"}, {"formula": "RhGa", "space_group": "Pm-3m", "share_of_atoms": 0.056, "formation_energy_eV_per_atom": -0.727, "structure_is_from": "the Materials Project"}], "energy_above_that_mixture_meV_per_atom": -3}, "notes_on_the_results": {"notes": ["Another structure of this formula, one built by analogy with a form of CaRh₂Cd₃, in space group P6/mmm, lies 6 meV per atom above the crystal.", "The relaxed crystal is itself among the listed phases, one built by analogy with a form of CaCo₂Ga₃.", "No lower state came from starting with parallel spins."]}, "run_times": {"relaxation_and_ground_state": ["The learned potential PET-MAD, first guess at the structure, which DFT may not use (12 atoms): 11 s on 4 vCPUs (Intel Xeon).", "r²SCAN single point, 4 runs (12 atoms): from 12 s (160 k-points, light settings) to 26 s (160 k-points, spin-polarised, light settings) on 4 vCPUs (AMD EPYC), summing to 76 s.", "r²SCAN single point (12 atoms, 420 k-points): 13 s on 16 vCPUs (Intel Xeon).", "r²SCAN relaxation (12 atoms, 180 k-points, 5 steps): 11 s on 16 vCPUs (AMD EPYC).", "r²SCAN single point with band energies (12 atoms, 200 k-points, bands at 197 k-points): 14 s on 16 vCPUs (AMD EPYC).", "Together these used 16 vCPU-minutes."]}}